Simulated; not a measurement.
{"formula": "Ni2MnSnO6", "space_group": "R3", "property": "band gap and magnetic moments under pressure", "method": {"name": "r²SCAN+U (U = 2.4 eV on Ni and 1.7 eV on Mn), from cells of slightly less and more volume with the shape and atoms relaxed, at 0 K", "program": "dft", "known_error": "In our tests of r²SCAN on nine mostly stiff crystals without moments, the gap's dE/d ln V was on average 1.0 eV from the measured one and its dE/dP 7 meV per GPa, though a soft crystal's error per GPa can be many times that, and those tests say nothing of a magnet's slopes."}, "notes": ["The slopes leave out spin–orbit coupling, which can change them.", "The remaining notes are on the crystal's structure and ground state.", "In our tests on oxides, the gap in r²SCAN with a U missed measured ones by 0.5 eV on average, and was about as often too wide as too narrow.", "r²SCAN+U can choose the wrong magnetic order, or give one to a crystal that really has none."], "structure": {"cell": {"a": 5.086, "c": 13.675}, "sites": [["Ni", "3a", 0, 0, 0], ["Ni", "3a", 0, 0, 0.4973], ["Mn", "3a", 0, 0, 0.699], ["Sn", "3a", 0, 0, 0.204], ["O", "9b", 0.0331, 0.6931, 0.7674], ["O", "9b", 0.0436, 0.3721, 0.2722]], "relaxed_in": "r²SCAN+U (U = 2.4 eV on Ni and 1.7 eV on Mn)", "starting_structure": "a calculated one from the Alexandria database"}, "values": {"gap_slope_with_pressure_meV_per_GPa": 14.1, "gap_slope_with_log_volume_eV": -2.92, "least_direct_gap_slope_with_log_volume_eV": -3.25, "log_moment_slope_with_log_volume": 0.4, "hydrostatic_bulk_modulus_GPa": 206}, "ground_state": {"method": "r²SCAN+U", "program": "dft", "energy_above_hull_meV_per_atom": 64, "band_gap_eV": 1.43, "band_gap_with_spin_orbit_eV": 1.43, "magnetic_order": "ferrimagnetic"}, "notes_on_the_results": {"notes": ["With 2% less and more volume (steps of 0.02 in ln V), and the shape and atoms relaxed, in the same magnetic order, the pressure changes by +4.32 and −3.93 GPa, which is a bulk modulus of 206 GPa. Each 1% of volume changes a by 0.31% and c by 0.38%.", "The r²SCAN+U gap changes by +58 meV when squeezed and by −58 meV when stretched, so dE/d ln V is −2.92 eV and dE/dP is 14.1 meV per GPa.", "The least direct gap changes by +65 meV when squeezed and by −65 meV when stretched, so its dE/d ln V is −3.25 eV and its dE/dP is 15.8 meV per GPa.", "The integral of the spin density's size, which is 0.71 μB per atom, changes by −0.77% when squeezed and by +0.83% when stretched, so d ln m/d ln V is 0.40. The net moment doesn't change."]}, "run_times": {"this_property": ["r²SCAN+U relaxation in a fixed cell, 5 runs (10 atoms, 432 k-points, spin-polarised): from 11 s (1 step) to 35 s (5 steps) on 16 vCPUs (AMD EPYC), summing to 1.8 min.", "r²SCAN+U single point with band energies, 3 runs (10 atoms, 432 k-points, spin-polarised): from 11 s (bands at 44 k-points) to 14 s (bands at 43 k-points) on 16 vCPUs (AMD EPYC), summing to 37 s.", "Together these used 38 vCPU-minutes."]}}